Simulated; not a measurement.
{"formula": "Zr6SiBi2", "space_group": "P-62m", "property": "relaxed structure and formation energy", "method": {"name": "r²SCAN", "program": "dft", "known_error": "On compounds other than oxides and halides in our tests, it missed measured formation enthalpies by 0.06 eV per atom and volumes by 1.6% on average. Its competing phases and elements may have used one too. Put on one zero, their energies agreed within 0.13 meV per atom in nine of ten, but about one magnetic run in fifty ended in another state."}, "notes": ["A learned potential took the relaxation's first steps, and DFT finished it. No distortion of lower symmetry was looked for, except any that an order of spins or orbitals brings, so the crystal may be unstable against one.", "The values with spin–orbit coupling rest on a further run, with no atom moved. All the others leave it out. In our tests on four compounds of Pb, formation energies lay 0.12 eV per atom below measured enthalpies on average without the coupling, and 0.03 below with it.", "The hull is built from a list of measured and predicted phases of these elements, in the same method. Most of those were relaxed by a learned potential and then loosely by DFT, which in a few left the potential's cell as it was.", "In our tests the cohesive energies of 22 transition metals missed by 0.4 eV per atom on average, and a compound carries its elements' errors in proportion.", "Without spin–orbit coupling, which lowers free atoms of Tl, Pb, Bi and Po, the cohesive energy is too high.", "The states at the Fermi level are averaged over about 0.1 eV.", "A label such as Zr1 counts that element's sites, in the structure's order.", "The formation energy is relative to ω-Zr (lower in r²SCAN than its usual form), diamond Si and rhombohedral Bi.", "Our list of phases has no other structure of this formula, so none was compared."], "values": {"formation_energy_eV_per_atom": -0.606, "energy_above_hull_meV_per_atom": 0, "cohesive_energy_eV_per_atom": 5.43, "band_gap_eV": 0.0, "states_at_fermi_level_per_eV_per_atom": 0.35, "unenhanced_sommerfeld_coefficient_mJ_per_K2_per_mol_of_atoms": 0.82, "density_g_per_cm3": 8.14, "volume_Å3_per_atom": 22.52, "magnetic_order": "none", "formation_energy_with_spin_orbit_eV_per_atom": -0.586, "band_gap_with_spin_orbit_eV": 0.0, "states_at_fermi_level_with_spin_orbit_per_eV_per_atom": 0.36, "dimensions_of_bonding": 3, "is_polar": false, "nearest_neighbours_Å": {"Zr–Si": 2.69, "Zr–Bi": 2.99}, "neighbours": {"Zr1": "1 Si at 2.97 Å, 4 Bi at 3.10 Å and 6 Zr (4 at 3.27 and 2 at 3.50 Å)", "Zr2": "2 Si at 2.69 Å (95° apart), 2 Bi at 2.99 Å and 8 Zr (2 at 3.14, 4 at 3.27 and 2 at 3.50 Å)", "Si": "9 Zr (6 at 2.69 and 3 at 2.97 Å) [tricapped trigonal prism]", "Bi": "9 Zr (3 at 2.99 and 6 at 3.10 Å)"}, "shortest_distances_of_other_pairs_Å": {"Si–Si": 3.98, "Bi–Bi": 3.98}, "lowest_mixture_of_other_formulas": [{"formula": "Zr5Si2Bi", "space_group": "I4/mcm", "share_of_atoms": 0.444, "formation_energy_eV_per_atom": -0.776, "structure_is_from": "Alexandria"}, {"formula": "Zr2Bi", "space_group": "I4/mmm", "share_of_atoms": 0.333, "formation_energy_eV_per_atom": -0.416, "structure_is_by_analogy": true}, {"formula": "Zr3Bi", "space_group": "I-4", "share_of_atoms": 0.222, "formation_energy_eV_per_atom": -0.324, "structure_is_from": "the Materials Project"}], "energy_above_that_mixture_meV_per_atom": -51}, "structure": {"cell": {"a": 7.664, "c": 3.984}, "sites": [["Zr", "3f", 0.3873, 0, 0], ["Zr", "3g", 0.7633, 0, 0.5], ["Si", "1a", 0, 0, 0], ["Bi", "2d", "1/3", "2/3", 0.5]], "relaxed_in": "r²SCAN", "before_relaxation": {"source": "a guess, made by putting other elements into another crystal's structure, and relaxing or resizing it with learned potentials", "space_group": "P-62m", "cell": {"a": 7.744, "c": 3.928}, "sites": [["Zr", "3f", 0.3832, 0, 0], ["Zr", "3g", 0.7626, 0, 0.5], ["Si", "1a", 0, 0, 0], ["Bi", "2d", "1/3", "2/3", 0.5]]}}, "notes_on_the_results": {"notes": ["The relaxed crystal is itself among the listed phases, one built by analogy with a form of Zr₆GeBi₂.", "No lower state came from starting with parallel spins."]}, "run_times": {"relaxation_and_ground_state": ["The learned potential PET-MAD, first guess at the structure, which DFT may not use (9 atoms): 17 s on 4 vCPUs (Intel Xeon).", "r²SCAN single point, 5 runs (9 atoms): from 9 s (225 k-points, light settings) to 25 s (637 k-points) on 4 vCPUs (AMD EPYC), summing to 93 s.", "r²SCAN relaxation (9 atoms, 250 k-points, 6 steps): 35 s on 4 vCPUs (AMD EPYC).", "r²SCAN single point with band energies (9 atoms, 250 k-points, bands at 128 k-points): 15 s on 16 vCPUs (AMD EPYC).", "r²SCAN single point with density of states (9 atoms, 128 k-points, 1,024-point k-mesh for the density of states): 27 s on 4 vCPUs (AMD EPYC).", "r²SCAN+SOC single point with density of states (9 atoms, 128 k-points, 1,024-point k-mesh for the density of states): 33 s on 16 vCPUs (AMD EPYC).", "Together these used 24 vCPU-minutes."]}}